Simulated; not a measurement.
{"formula": "LiNbI6", "space_group": "C2/m", "property": "relaxed structure and formation energy", "method": {"name": "r²SCAN+rVV10", "program": "dft", "known_error": "On layered crystals in our tests, it missed measured formation enthalpies by 0.08 eV per atom and volumes by 1.9% on average. Its competing phases and elements may have used any of our builds. Put on one zero, their energies agreed within 0.13 meV per atom in nine of ten, but about one magnetic run in fifty ended in another state."}, "notes": ["A learned potential took the relaxation's first steps, and DFT finished it. No distortion of lower symmetry was looked for, except any that an order of spins or orbitals brings, so the crystal may be unstable against one.", "The values with spin–orbit coupling rest on a further run, with no atom moved. All the others leave it out.", "The hull is built from a list of measured and predicted phases of these elements, in the same method. Most of those were relaxed by a learned potential and then loosely by DFT, which in a few left the potential's cell as it was.", "In our tests the cohesive energies of 22 transition metals missed by 0.4 eV per atom on average, and a compound carries its elements' errors in proportion.", "A label such as I1 counts that element's sites, in the structure's order.", "The formation energy is relative to bcc Li, bcc Nb and solid I₂.", "Our list of phases has no other structure of this formula, so none was compared.", "With spin–orbit coupling a gap in r²SCAN+rVV10 is usually too narrow, so it needn't be nearer the real one than the gap without."], "caution": "Some of these results are doubtful; see the notes after them.", "structure": {"cell": {"a": 7.113, "b": 12.227, "c": 7.076, "beta": 111.4}, "sites": [["Li", "2a", 0, 0, 0], ["Nb", "2d", 0, 0.5, 0.5], ["I", "4i", 0.2654, 0, 0.7326], ["I", "8j", 0.2415, 0.3376, 0.7443]], "relaxed_in": "r²SCAN+rVV10", "before_relaxation": {"source": "a calculated one from the Alexandria database", "space_group": "C2/m", "cell": {"a": 7.305, "b": 13.338, "c": 7.301, "beta": 113.14}, "sites": [["Li", "2a", 0, 0, 0], ["Nb", "2d", 0, 0.5, 0.5], ["I", "4i", 0.2746, 0, 0.7267], ["I", "8j", 0.244, 0.3501, 0.7433]]}}, "values": {"formation_energy_eV_per_atom": -0.691, "energy_above_hull_meV_per_atom": 45, "cohesive_energy_eV_per_atom": 2.83, "band_gap_eV": 0.6, "gap_is_direct": false, "least_direct_gap_eV": 0.65, "density_g_per_cm3": 4.99, "volume_Å3_per_atom": 35.81, "magnetic_order": "none", "formation_energy_with_spin_orbit_eV_per_atom": -0.682, "band_gap_with_spin_orbit_eV": 0.32, "least_direct_gap_with_spin_orbit_eV": 0.38, "dimensions_of_bonding": 2, "is_polar": false, "nearest_neighbours_Å": {"Nb–I": 2.74, "Li–I": 2.86}, "neighbours": {"Li": "6 I (4 at 2.86 and 2 at 3.12 Å) [LiI₆ octahedron]", "Nb": "6 I (2 at 2.74 and 4 at 2.78 Å) [NbI₆ octahedron]", "I1": "1 Nb at 2.74 Å and 1 Li at 3.12 Å", "I2": "1 Nb at 2.78 Å and 1 Li at 2.86 Å"}, "shortest_distances_of_other_pairs_Å": {"Li–Nb": 4.0}, "lowest_mixture_of_other_formulas": [{"formula": "NbI5", "space_group": "P-1", "share_of_atoms": 0.75, "formation_energy_eV_per_atom": -0.526, "structure_is_from": "the Materials Project"}, {"formula": "LiI", "space_group": "Fm-3m", "share_of_atoms": 0.25, "formation_energy_eV_per_atom": -1.365, "structure_is_from": "the Materials Project"}], "energy_above_that_mixture_meV_per_atom": 45}, "notes_on_the_results": {"notes": ["With a gap as narrow as this crystal's, r²SCAN+rVV10 can put the wrong valley lowest, as it does in Ge.", "Through its 6 I, Li shares edges with 2 Nb, and corners with 2 Nb. Through its 6 I, Nb shares edges with 2 Li, and corners with 2 Li.", "The strongest bonds, judged by their lengths, form layers, and the shortest contact between those is I–I at 4.11 Å.", "No moments survive from a start with parallel spins.", "The band gap is indirect, from a point near k = (0, 0.33, 0) to the zone-boundary point k = (0.5, 0.5, −0.5). The least direct gap lies at the zone-boundary point k = (0, 1, 0). Here k is in the reciprocal axes of the conventional cell.", "At its size, the gap in r²SCAN+rVV10 is typically 20 to 40% too narrow, by our tests, and can be under half the real one."]}, "run_times": {"relaxation_and_ground_state": ["The learned potential PET-MAD, first guess at the structure, which DFT may not use (8 atoms): 21 s on 4 vCPUs (Intel Xeon).", "r²SCAN+rVV10 single point, 2 runs (8 atoms): 13 s (40 k-points) and 26 s (36 k-points, spin-polarised) on 4 vCPUs (Intel Xeon).", "r²SCAN+rVV10 single point (8 atoms, 192 k-points): 13 s on 16 vCPUs (Intel Xeon).", "r²SCAN+rVV10 relaxation, 2 runs (8 atoms): 13 s (4×4×4 k-mesh, 7 steps) and 17 s (135 k-points, 4 steps) on 16 vCPUs (Intel Xeon).", "r²SCAN+rVV10 single point with band energies, 2 runs (8 atoms, 84 k-points): 16 s (bands at 45 k-points) and 18 s (bands at 151 k-points) on 16 vCPUs (Intel Xeon).", "r²SCAN+rVV10+SOC single point with band energies, 2 runs (8 atoms, 40 k-points): 13 s (bands at 11 k-points) and 21 s (with a search for the band edges over many further k-points) on 16 vCPUs (Intel Xeon).", "Together these used 34 vCPU-minutes."]}}